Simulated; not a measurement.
{"formula": "MgCoSi", "space_group": "P4/nmm", "property": "optical response and colour of a metal", "method": {"name": "r²SCAN", "program": "dft", "known_error": "In our tests on 21 metals, its reflectance near 633 nm missed the measured one by 4 percentage points in the median, but by 19 to 28 in copper, TiN and AuAl₂, and in an earlier test by 38 in VN."}, "notes": ["The spectrum is that of independent particles, without local fields or spin–orbit coupling. The free electrons' damping isn't calculated, but taken as 0.1 eV. The transitions between bands are smeared by 0.1 eV, and their lifetimes, which would smooth peaks and dips, are left out.", "A reflectance is a flat surface's at normal incidence, and the colour is that of its mirror reflection in daylight. They and ε are means over polarisations. The film is free-standing and has that mean ε, and the sunlight is AM1.5G. The sphere is far smaller than the wavelength, and a value for a range is a mean over photon energy. The dip is the lowest clear local minimum from 390 to 750 nm, and its place is only rough.", "The lowest plasmon is taken as the first energy at which ε₁ rises through zero with an ε₂ under 2, or under 5 if that zero is sharp. The strongest peak of energy loss can lie far higher. Over 8 eV ε₁ often grazes zero, so the plasmon can be many eV wide, and another zero could have counted. Its energy hasn't been tested against measurement.", "The remaining notes are on the crystal's structure and ground state.", "r²SCAN puts the magnetic metals Cr, Fe and Co too low in energy beside many of their compounds, so one that has been made can seem unstable, most of all where that element is among its competing phases."], "values": {"unscreened_plasma_energy_of_free_electrons_eV": 4.94, "least_unscreened_plasma_energy_over_polarisations_eV": 4.77, "polarisation_of_plasmon_and_onset": "none, as they are those of the mean ε", "lowest_plasmon_eV": 17.98, "interband_onset_eV": null, "reflectance_percent": {"450 nm": 38, "550 nm": 43, "633 nm": 54, "650 nm": 55}, "permittivity_at_633_nm": {"ε1": -3.0, "ε2": 16}, "dip_in_reflectance": {"wavelength_nm": 440, "reflectance_percent": 38}, "interband_ε2": {"0.5 eV": 33, "0.75 eV": 21, "1 eV": 21, "1.25 eV": 21, "1.5 eV": 17, "2 eV": 14, "3 eV": 10, "5 eV": 8.2}, "plasmonic_quality_−ε1/ε2_at_633_nm": 0.19, "colour_CIELAB": {"L*": 72, "a*": 6, "b*": 7, "C*": 9}, "sunlight_absorbed_by_an_opaque_piece_percent": 45, "daylight_through_a_10_nm_film_percent": 36, "width_of_hyperbolic_range_eV": 0.0, "absorption_of_a_small_sphere_in_water_um2_per_um3": {"400 to 700 nm": 20, "700 to 1350 nm": 7.0}, "mean_interband_ε2_from_800_to_2500_nm": 22}, "structure": {"origin_choice": 2, "cell": {"a": 3.785, "c": 6.055}, "sites": [["Mg", "2c", 0.25, 0.25, 0.3285], ["Co", "2a", 0.75, 0.25, 0], ["Si", "2c", 0.25, 0.25, 0.7914]], "relaxed_in": "r²SCAN", "starting_structure": "a calculated one from the Alexandria database"}, "ground_state": {"method": "r²SCAN", "program": "dft", "energy_above_hull_meV_per_atom": 1, "magnetic_order": "none"}, "notes_on_the_results": {"notes": ["The free electrons' plasma energy is 4.94 eV (4.8 across c and 5.3 along c). The mean ε₁ first rises through zero at 2.42 eV, but with an ε₂ of 11 that is too damped to count as a plasmon. The lowest zero that is sharp, or has little loss, is the plasmon at 17.98 eV.", "Up to 8 eV, the mean ε₂ of the transitions between bands has a local peak of 13 at 3.6 eV. It is already over 1 at 0.3 eV, the lowest energy that is looked at, so no onset is given. A clear window, in which it stays under 1 just above the plasmon, is looked for only where the plasmon lies under 5 eV.", "At 633 nm, depending on the polarisation, it reflects 57% across c and 49% along c, a contrast of 8 points.", "The absorption of a small sphere of it in water has no strong, clear peak between 0.5 and 5 eV, but rises to 59 μm² per μm³ by 5 eV. The sphere's plasmon needs ε₁ near −3.5 and a small ε₂.", "From 4.34 eV to 5.25 eV, ε₁ is negative for one polarisation and positive for another, and that is the widest of several such stretches. But to count as hyperbolic it has to be larger in size than ε₂ in both, and no such range is 0.05 eV wide. Within that stretch it comes nearest at 4.88 eV, where ε is −0.94 + 7.3i across c and 0.69 + 9.0i along c."]}, "run_times": {"this_property": ["r²SCAN single point with independent-particle optics (6 atoms, 640 k-points, 320-point k-mesh for the optics, 70 bands, k·p interpolation between the k-points): 37 s on 4 vCPUs (AMD EPYC)."]}}